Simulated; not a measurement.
{"layers_of": "BH", "formula": "BH", "series": "Only the coverage changes.", "face": "Rh(211)", "about": "Part of a network of reactions for the thermal atomic layer deposition of Rh on itself. The slab was cut from the crystal at rev-vdW-DF2's lattice (a = 3.811 Å), and is 8.4 Å thick, with its lowest 50% of atoms held. It has (111) terraces three atoms wide, between (100) steps. In rev-vdW-DF2's tests of this slab with Cl, CO and an adatom, a finer k-mesh than the energies' moved an energy of adsorption by up to 0.02 eV (1.3%), a wider cell (where the site was the same) by 0.006 eV (0.4%), and more held layers by 0.03 eV (1.7%), where the percentages are of those energies' mean size. The clean slab has no moment in rev-vdW-DF2, but r²SCAN+rVV10 has a magnetic state that is 2 meV an atom lower, which isn't used.", "method": "Plane-wave PAW DFT in our DFT code. rev-vdW-DF2 made the structures and vibrations, from starts that learned potentials proposed, and r²SCAN+rVV10, optB88-vdW and RPBE are single points on those structures. optB88-vdW is close kin to rev-vdW-DF2, so their agreement shows little. RPBE has no dispersion, so it binds large fragments too weakly, to the slab and to each other. A star marks what is adsorbed. Energies are electronic, with no zero-point energy unless they say so. PET-MAD ran with D3 dispersion. The slab is Rh72, with its lowest 36 atoms held, in a cell of 1.07 nm² by 25 Å, with a dipole correction. Its k-mesh is 2×2 shifted for structures and 3×3 for energies, which are extrapolated from a Gaussian smearing of 0.2 eV. Each energy had a search for lower electronic states. rev-vdW-DF2's also tested for a magnet, and the other methods have spin only where it found one. Each layer is the lowest that was found with every copy whole and touching the slab, and with no atom of the slab over about 1.8 Å from its site. It has to repeat with the cell, so an order that doesn't fit is missed. Copies may not come within bonding distance, of about 1.25 single bonds, except by metal, Si or B atoms, or as bare P. Nothing here tests a layer against breaking up, or against a compound of the film.", "known_errors": ["Against 9 binding energies of H, O and small molecules on Ru, Rh and Ir, derived from measurements, the mean absolute error was 0.33 eV (29% of the mean size) in rev-vdW-DF2, 0.49 (43%) in r²SCAN+rVV10, 0.33 (29%) in optB88-vdW and 0.29 (25%) in RPBE. In rev-vdW-DF2, all of them were too strong. RPBE's error is mostly that of NH₃ and two alkanes, which it binds too weakly or not at all. In rev-vdW-DF2, 7 differences between them of over 0.2 eV (0.61 on average) were 25% off, and 100% had the right sign. So rev-vdW-DF2 missed our pass mark (0.2 eV and 25%, with differences under 50% off and 85% right in sign). Trends between faces are barely tested. No measured case had a halogen, a precursor or a large ligand, or was on Mo or a compound.", "Against the 7 densest layers seen in vacuum on Ru and Rh, the mean absolute error was 0.10 of a layer (17% of the mean size) in rev-vdW-DF2, 0.14 (23%) in r²SCAN+rVV10, 0.10 (17%) in optB88-vdW and 0.08 (14%) in RPBE. Ours end where one more molecule binds by under 30 kT, partly at assumed temperatures, and Cl's and Br's were 56% and 31% too dense in rev-vdW-DF2, though slow sticking may limit the measured ones. Against 2 measured falls of binding with coverage on Ru, the mean absolute error was 0.18 eV (41% of the mean size) in rev-vdW-DF2, 0.15 (34%) in r²SCAN+rVV10, 0.18 (40%) in optB88-vdW and 0.07 (16%) in RPBE. So rev-vdW-DF2 met our pass mark (20% in the layers, and 0.2 eV and 50% in the falls). No measured case was of a large ligand, or on Mo or a compound.", "For 42 random fragments and faces, a search twice as long from another seed differed by 0.010 eV a copy on average over 216 counts (4% of their mean change with coverage), and 0.24 at worst, where no atom of the slab had moved by over 0.8 Å. Where one had, it was 0.037 eV a copy on average over 69 counts (11% of their mean change with coverage), and 0.23 at worst.", "In 54 random cases with no spin in the narrower cells, VASP's r²SCAN+rVV10 gave the changes in a copy's mean energy with coverage within 0.011 eV of this program's on average (2.4% of their mean size), and 0.05 eV at worst."], "search": "At each count the learned potential PET-MAD began 64 to 112 relaxations, of ordered and random arrangements and of changes to the lowest. Another learned potential also ranked the lowest, with short anneals. DFT relaxed up to 4 of each count, and a lower one may exist.", "reaction": "BH3(g) → BH* + H2(g)", "how_to_read": "A further copy's energy is the mean for those added since the row before. Structures have z from the clean slab's highest atom. Distances between copies leave out H. Only the last listed copy vibrates, with everything else still, and it needn't be a typical one.", "clean_face_in_rev-vdW-DF2": {"sides_Å": [[10.44, 0.0], [-2.09, 10.23]], "repeats_of_its_smallest_cell": 6, "work_function_eV": 5.15, "highest_atoms_Å": "Rh 5.91 0.85 -2.24; Rh 5.91 9.37 -2.24; Rh 3.82 2.55 -2.24; Rh 8.00 7.67 -2.24; Rh -0.35 5.96 -2.24; Rh 1.74 4.26 -2.24; Rh 0.00 8.52 -1.37; Rh 2.08 6.82 -1.37; Rh 0.00 0.00 -1.37; Rh 4.17 5.11 -1.37; Rh 6.26 3.41 -1.37; Rh 8.35 1.70 -1.37; Rh 2.43 9.36 -0.72; Rh 4.51 7.66 -0.72; Rh 2.43 0.84 -0.72; Rh 6.60 5.95 -0.72; Rh 8.69 4.25 -0.72; Rh 0.34 2.55 -0.72; Rh 4.83 1.66 0.00; Rh 6.92 -0.05 0.00; Rh 2.75 3.36 0.00; Rh 6.92 8.48 0.00; Rh -1.43 6.77 0.00; Rh 0.66 5.07 0.00"}, "layers": [{"copies": 1, "per_nm²": 0.9, "each_further_copy_eV": {"rev-vdW-DF2": -2.41, "r²SCAN+rVV10": -2.7, "optB88-vdW": -2.13, "RPBE": -1.98, "range": "0.72 eV, 31% of their mean size (0.57 eV without RPBE)", "signs": "agree"}, "in_rev-vdW-DF2": {"copies_by_their_bonds": {"B to 5 Rh; H to 2 Rh": 1}, "bonds_to_the_slab_Å": {"B–Rh": "2.03 to 2.46", "H–Rh": "1.85"}, "mean_bader_charge_e": 0.15, "work_function_eV": 5.21, "largest_move_of_a_slab_atom_Å": 0.15, "the_last_copy's_wavenumbers_cm-1": "240 430 567 567 698 1303", "structure_Å": "B 4.69 3.61 -0.18; H 4.21 3.02 1.09"}}, {"copies": 4, "per_nm²": 3.7, "each_further_copy_eV": {"rev-vdW-DF2": -2.27, "r²SCAN+rVV10": -2.44, "optB88-vdW": -2.07, "RPBE": -1.86, "range": "0.58 eV, 27% of their mean size (0.37 eV without RPBE)", "signs": "agree"}, "mean_of_all_copies_eV": {"rev-vdW-DF2": -2.3, "r²SCAN+rVV10": -2.5, "optB88-vdW": -2.08, "RPBE": -1.89}, "in_rev-vdW-DF2": {"copies_by_their_bonds": {"B to 4 Rh": 3, "B to 5 Rh; H to 2 Rh": 1}, "bonds_to_the_slab_Å": {"B–Rh": "2.04 to 2.46", "H–Rh": "1.86"}, "to_the_nearest_other_copy_Å": "2.75 to 5.37", "mean_bader_charge_e": 0.12, "work_function_eV": 5.31, "largest_move_of_a_slab_atom_Å": 0.16, "the_last_copy_is_bonded": "B to 5 Rh; H to 2 Rh", "the_last_copy's_wavenumbers_cm-1": "243 464 565 573 701 1319", "structure_Å": "B 2.92 5.62 0.26; H 3.29 6.03 1.35; B 0.81 7.38 0.28; H 1.17 7.82 1.35; B -1.34 9.10 0.26; H -1.01 9.54 1.35; B 6.79 1.93 -0.19; H 6.33 1.36 1.09"}}, {"copies": 6, "per_nm²": 5.6, "each_further_copy_eV": {"rev-vdW-DF2": -2.13, "r²SCAN+rVV10": -2.22, "optB88-vdW": -1.96, "RPBE": -1.7, "range": "0.52 eV, 26% of their mean size (0.26 eV without RPBE)", "signs": "agree"}, "mean_of_all_copies_eV": {"rev-vdW-DF2": -2.25, "r²SCAN+rVV10": -2.41, "optB88-vdW": -2.04, "RPBE": -1.83}, "in_rev-vdW-DF2": {"copies_by_their_bonds": {"B to 4 Rh": 6}, "bonds_to_the_slab_Å": {"B–Rh": "2.17 to 2.23"}, "to_the_nearest_other_copy_Å": "2.69 to 2.70", "mean_bader_charge_e": 0.12, "work_function_eV": 5.38, "largest_move_of_a_slab_atom_Å": 0.14, "the_last_copy's_wavenumbers_cm-1": "290 358 442 511 709 2408", "structure_Å": "B 4.99 3.98 0.27; H 5.37 4.45 1.33; B -1.27 9.09 0.27; H -0.89 9.56 1.33; B 0.81 7.39 0.27; H 1.20 7.86 1.33; B 2.90 5.68 0.27; H 3.28 6.15 1.33; B 9.16 0.57 0.27; H 9.55 1.04 1.33; B 7.08 2.28 0.27; H 7.46 2.75 1.33"}}, {"copies": 12, "per_nm²": 11.2, "each_further_copy_eV": {"rev-vdW-DF2": -1.83, "r²SCAN+rVV10": -1.89, "optB88-vdW": -1.7, "RPBE": -1.43, "range": "0.46 eV, 27% of their mean size (0.19 eV without RPBE)", "signs": "agree"}, "mean_of_all_copies_eV": {"rev-vdW-DF2": -2.04, "r²SCAN+rVV10": -2.15, "optB88-vdW": -1.87, "RPBE": -1.63}, "in_rev-vdW-DF2": {"copies_by_their_bonds": {"B to 3 Rh": 6, "B to 5 Rh": 6}, "bonds_to_the_slab_Å": {"B–Rh": "2.08 to 2.54"}, "to_the_nearest_other_copy_Å": "2.69 to 2.70", "mean_bader_charge_e": 0.17, "work_function_eV": 5.49, "largest_move_of_a_slab_atom_Å": 0.21, "the_last_copy_is_bonded": "B to 5 Rh", "the_last_copy's_wavenumbers_cm-1": "297 374 446 501 700 2437", "structure_Å": "B 9.35 5.06 1.21; H 9.09 4.74 2.34; B 3.09 10.18 1.21; H 2.83 9.85 2.34; B 1.00 3.36 1.21; H 0.74 3.03 2.34; B 7.26 6.77 1.21; H 7.00 6.44 2.34; B 5.18 8.47 1.21; H 4.91 8.15 2.34; B 3.09 1.65 1.21; H 2.83 1.33 2.34; B 2.97 5.77 0.25; H 3.30 6.17 1.34; B -1.21 9.17 0.25; H -0.88 9.58 1.34; B 0.88 7.47 0.25; H 1.21 7.88 1.34; B 5.06 4.06 0.25; H 5.39 4.47 1.34; B 9.23 0.65 0.25; H 9.56 1.06 1.34; B 7.14 2.36 0.25; H 7.47 2.76 1.34"}}, {"copies": 16, "per_nm²": 15.0, "each_further_copy_eV": {"rev-vdW-DF2": -1.45, "r²SCAN+rVV10": -1.52, "optB88-vdW": -1.25, "RPBE": -1.12, "range": "0.40 eV, 30% of their mean size (0.27 eV without RPBE)", "signs": "agree"}, "mean_of_all_copies_eV": {"rev-vdW-DF2": -1.89, "r²SCAN+rVV10": -1.99, "optB88-vdW": -1.72, "RPBE": -1.5}, "in_rev-vdW-DF2": {"copies_by_their_bonds": {"B to 3 Rh": 6, "B to 5 Rh": 6, "B to 2 Rh": 4}, "bonds_to_the_slab_Å": {"B–Rh": "2.07 to 2.61"}, "to_the_nearest_other_copy_Å": "1.75 to 2.66", "contacts_of_bonding_length_between_copies": {"B–B": 7, "B–H": 4}, "mean_bader_charge_e": 0.16, "work_function_eV": 5.27, "largest_move_of_a_slab_atom_Å": 0.31, "the_last_copy_is_bonded": "B to 3 Rh", "the_last_copy's_wavenumbers_cm-1": "298 308 554 634 720 2542", "structure_Å": "B 3.14 1.64 1.30; H 2.80 1.22 2.37; B 5.17 8.46 1.27; H 4.83 8.05 2.35; B 0.84 7.48 0.20; H 1.10 7.84 1.42; B 4.50 3.23 1.66; H 4.58 3.27 2.86; B 6.48 10.07 1.65; H 6.51 10.11 2.85; B 7.15 2.35 0.28; H 7.57 2.86 1.30; B -1.22 9.18 0.28; H -0.80 9.69 1.30; B 2.99 5.79 0.21; H 3.26 6.12 1.44; B 0.18 6.76 1.66; H 0.20 6.85 2.86; B 5.08 4.02 0.20; H 5.37 4.35 1.42; B 9.19 0.61 0.21; H 9.46 0.94 1.43; B 2.37 5.03 1.68; H 2.41 5.08 2.87; B 0.94 3.29 1.26; H 0.62 2.90 2.35; B 7.24 6.75 1.26; H 6.92 6.36 2.35; B 9.33 5.11 1.30; H 8.98 4.69 2.37; B 3.07 10.15 1.26; H 2.76 9.76 2.35"}}, {"copies": 18, "per_nm²": 16.9, "each_further_copy_eV": {"rev-vdW-DF2": -1.68, "r²SCAN+rVV10": -1.74, "optB88-vdW": -1.55, "RPBE": -1.2, "range": "0.54 eV, 35% of their mean size (0.19 eV without RPBE)", "signs": "agree"}, "mean_of_all_copies_eV": {"rev-vdW-DF2": -1.87, "r²SCAN+rVV10": -1.96, "optB88-vdW": -1.7, "RPBE": -1.47}, "in_rev-vdW-DF2": {"copies_by_their_bonds": {"B to 5 Rh": 6, "B to 3 Rh": 6, "B to 2 Rh": 6}, "bonds_to_the_slab_Å": {"B–Rh": "2.10 to 2.62"}, "to_the_nearest_other_copy_Å": "1.73 to 2.70", "contacts_of_bonding_length_between_copies": {"B–H": 6, "B–B": 6}, "mean_bader_charge_e": 0.17, "work_function_eV": 5.2, "largest_move_of_a_slab_atom_Å": 0.27, "the_last_copy_is_bonded": "B to 2 Rh", "the_last_copy's_wavenumbers_cm-1": "350 446 630 696 775 2609", "structure_Å": "B 7.08 10.80 0.20; H 7.36 11.15 1.44; B -1.27 9.10 0.20; H -0.99 9.45 1.44; B 7.08 2.28 0.20; H 7.37 2.63 1.44; B 1.61 1.98 1.13; H 1.38 1.69 2.28; B -0.47 3.68 1.13; H -0.71 3.40 2.28; B 6.50 1.56 1.67; H 6.49 1.56 2.86; B 8.58 8.38 1.67; H 8.58 8.38 2.86; B 5.79 7.09 1.13; H 5.56 6.80 2.28; B 3.70 8.80 1.13; H 3.47 8.51 2.28; B 3.70 0.27 1.13; H 3.47 -0.01 2.28; B 7.88 5.39 1.13; H 7.64 5.10 2.28; B 0.82 7.39 0.20; H 1.10 7.74 1.44; B 4.99 3.98 0.20; H 5.28 4.33 1.44; B 2.32 4.97 1.67; H 2.32 4.97 2.86; B 4.41 3.27 1.67; H 4.41 3.27 2.86; B 0.23 6.68 1.67; H 0.23 6.68 2.86; B 2.91 5.69 0.20; H 3.19 6.04 1.44; B 6.50 10.09 1.67; H 6.50 10.09 2.86"}}, {"copies": 20, "per_nm²": 18.7, "each_further_copy_eV": {"rev-vdW-DF2": -1.12, "r²SCAN+rVV10": -1.19, "optB88-vdW": -0.87, "RPBE": -0.79, "range": "0.40 eV, 40% of their mean size (0.32 eV without RPBE)", "signs": "agree"}, "mean_of_all_copies_eV": {"rev-vdW-DF2": -1.79, "r²SCAN+rVV10": -1.89, "optB88-vdW": -1.61, "RPBE": -1.4}, "in_rev-vdW-DF2": {"copies_by_their_bonds": {"B to 3 Rh": 8, "B to 2 Rh": 6, "B to 5 Rh": 6}, "bonds_to_the_slab_Å": {"B–Rh": "2.06 to 2.66"}, "to_the_nearest_other_copy_Å": "1.73 to 2.49", "contacts_of_bonding_length_between_copies": {"B–B": 12, "B–H": 6}, "mean_bader_charge_e": 0.15, "work_function_eV": 5.12, "largest_move_of_a_slab_atom_Å": 0.41, "the_last_copy_is_bonded": "B to 3 Rh", "the_last_copy's_wavenumbers_cm-1": "301 475 527 702 850 2514", "structure_Å": "B 2.31 5.07 1.69; H 2.34 5.08 2.89; B 3.20 1.79 1.61; H 3.06 1.62 2.79; B 9.16 0.60 0.19; H 9.43 1.00 1.42; B 7.97 5.17 1.14; H 7.81 4.61 2.19; B 0.33 6.69 1.69; H 0.33 6.72 2.89; B 4.50 3.38 1.71; H 4.61 3.52 2.89; B 2.89 5.71 0.19; H 3.17 6.11 1.42; B -1.22 9.16 0.19; H -0.91 9.54 1.40; B 7.10 2.27 0.19; H 7.44 2.62 1.42; B 0.84 7.38 0.19; H 1.18 7.74 1.42; B 5.04 4.05 0.19; H 5.35 4.43 1.40; B 8.68 8.50 1.71; H 8.79 8.63 2.89; B 3.71 8.80 1.07; H 3.45 8.49 2.20; B 7.37 6.90 1.61; H 7.24 6.73 2.79; B 5.56 7.14 1.14; H 5.04 6.87 2.19; B 6.59 1.58 1.69; H 6.60 1.61 2.89; B 6.49 10.18 1.69; H 6.52 10.19 2.89; B 1.39 2.03 1.14; H 0.86 1.75 2.19; B -0.47 3.69 1.07; H -0.72 3.37 2.20; B 1.71 10.29 1.14; H 1.54 9.72 2.19"}}, {"copies": 22, "per_nm²": 20.6, "each_further_copy_eV": {"rev-vdW-DF2": -0.68, "r²SCAN+rVV10": -0.72, "optB88-vdW": -0.43, "RPBE": -0.29, "range": "0.43 eV, 81% of their mean size (0.29 eV without RPBE)", "signs": "agree"}, "mean_of_all_copies_eV": {"rev-vdW-DF2": -1.69, "r²SCAN+rVV10": -1.78, "optB88-vdW": -1.51, "RPBE": -1.3}, "in_rev-vdW-DF2": {"copies_by_their_bonds": {"B to 3 Rh": 10, "B to 2 Rh": 6, "B to 5 Rh": 6}, "bonds_to_the_slab_Å": {"B–Rh": "2.05 to 2.64"}, "to_the_nearest_other_copy_Å": "1.73 to 1.88", "contacts_of_bonding_length_between_copies": {"B–B": 18, "B–H": 6}, "mean_bader_charge_e": 0.13, "work_function_eV": 5.0, "largest_move_of_a_slab_atom_Å": 0.47, "the_last_copy_is_bonded": "B to 3 Rh", "the_last_copy's_wavenumbers_cm-1": "305 483 556 707 893 2487", "structure_Å": "B 6.59 1.68 1.71; H 6.61 1.71 2.90; B 5.21 8.69 1.63; H 5.14 8.54 2.82; B 3.30 1.73 1.63; H 3.16 1.63 2.82; B 8.68 0.05 1.72; H 8.78 0.19 2.90; B 0.85 7.43 0.18; H 1.17 7.82 1.41; B 7.11 2.32 0.18; H 7.43 2.71 1.41; B 4.58 3.40 1.72; H 4.69 3.53 2.90; B 1.47 1.80 1.19; H 1.01 1.24 2.15; B -1.19 9.16 0.18; H -0.84 9.53 1.38; B 0.33 6.79 1.71; H 0.35 6.82 2.90; B 2.95 5.78 0.18; H 3.24 6.20 1.38; B 5.65 6.91 1.19; H 5.19 6.35 2.15; B 5.07 4.05 0.18; H 5.42 4.42 1.38; B 9.21 0.66 0.18; H 9.51 1.08 1.38; B 2.42 5.17 1.72; H 2.52 5.30 2.90; B 8.75 8.52 1.72; H 8.87 8.64 2.90; B 7.98 5.15 1.07; H 7.65 4.65 2.11; B 7.48 6.85 1.63; H 7.34 6.74 2.82; B 1.04 3.58 1.63; H 0.96 3.42 2.82; B -0.72 3.74 1.07; H -1.15 3.32 2.11; B 3.45 8.85 1.07; H 3.03 8.43 2.11; B 3.80 0.04 1.07; H 3.48 -0.46 2.12"}}, {"copies": 24, "per_nm²": 22.5, "each_further_copy_eV": {"rev-vdW-DF2": -0.67, "r²SCAN+rVV10": -0.66, "optB88-vdW": -0.55, "RPBE": -0.29, "range": "0.38 eV, 70% of their mean size (0.12 eV without RPBE)", "signs": "agree"}, "mean_of_all_copies_eV": {"rev-vdW-DF2": -1.61, "r²SCAN+rVV10": -1.69, "optB88-vdW": -1.43, "RPBE": -1.22}, "in_rev-vdW-DF2": {"copies_by_their_bonds": {"B to 2 Rh": 9, "B to 3 Rh": 7, "B to 5 Rh": 5, "B to 1 Rh": 2, "B to 4 Rh": 1}, "bonds_to_the_slab_Å": {"B–Rh": "2.00 to 2.63"}, "to_the_nearest_other_copy_Å": "1.72 to 1.87", "contacts_of_bonding_length_between_copies": {"B–B": 22, "B–H": 9}, "mean_bader_charge_e": 0.11, "work_function_eV": 4.8, "largest_move_of_a_slab_atom_Å": 0.71, "the_last_copy_is_bonded": "B to 2 Rh", "the_last_copy's_wavenumbers_cm-1": "487 584 744 825 1442 1981", "structure_Å": "B 3.43 8.78 1.15; H 3.04 8.14 2.10; B 6.63 1.75 1.69; H 6.74 1.79 2.87; B 5.21 8.68 1.64; H 5.14 8.56 2.83; B 2.70 2.34 2.18; H 2.98 2.43 3.34; B 8.65 0.04 1.70; H 8.77 0.18 2.88; B 0.85 7.49 0.18; H 1.09 8.03 1.35; B 7.13 2.33 0.14; H 7.47 2.74 1.34; B 4.75 3.54 1.74; H 4.91 3.65 2.92; B 1.50 1.41 1.37; H 0.81 0.72 2.07; B -1.27 9.03 0.10; H -0.86 9.40 1.28; B 0.33 6.98 1.74; H 0.35 7.15 2.92; B 3.12 5.94 0.24; H 3.34 6.42 1.45; B 5.68 6.92 1.18; H 5.22 6.39 2.17; B 5.22 4.18 0.20; H 5.68 4.45 1.38; B 9.16 0.62 0.16; H 9.46 1.07 1.34; B 1.29 3.12 1.55; H 0.88 3.29 2.85; B 2.62 5.37 1.80; H 2.71 5.43 2.99; B 8.74 8.44 1.68; H 8.85 8.63 2.85; B 7.98 5.13 1.05; H 7.72 4.60 2.11; B 7.51 6.84 1.61; H 7.37 6.71 2.79; B 0.13 4.24 2.44; H -0.10 4.86 3.43; B -0.59 3.77 0.95; H -0.98 3.54 2.21; B 2.54 10.32 1.64; H 2.99 10.27 2.76; B 3.16 0.93 1.29; H 3.34 -0.12 2.04"}}, {"copies": 25, "per_nm²": 23.4, "mean_of_all_copies_eV": {"rev-vdW-DF2": -1.54, "r²SCAN+rVV10": -1.62, "optB88-vdW": -1.37, "RPBE": -1.17}, "in_rev-vdW-DF2": {"copies_by_their_bonds": {"B to 3 Rh": 8, "B to 2 Rh": 6, "B to 1 Rh": 5, "B to 5 Rh": 3, "B to 4 Rh": 2, "B to 5 Rh; H to 1 Rh": 1}, "bonds_to_the_slab_Å": {"B–Rh": "1.97 to 2.63", "H–Rh": "1.64"}, "to_the_nearest_other_copy_Å": "1.70 to 2.04", "contacts_of_bonding_length_between_copies": {"B–B": 24, "B–H": 10}, "mean_bader_charge_e": 0.11, "work_function_eV": 4.66, "largest_move_of_a_slab_atom_Å": 0.81, "the_last_copy_is_bonded": "B to 1 Rh", "the_last_copy's_wavenumbers_cm-1": "513 626 666 884 897 2537", "structure_Å": "B -0.47 4.56 2.24; H -0.07 4.66 3.36; B -0.43 3.63 0.82; H -0.74 3.27 2.10; B 2.77 2.57 2.45; H 2.28 3.02 3.46; B 1.55 1.97 1.28; H 0.55 1.80 1.95; B 2.46 5.27 1.75; H 2.55 5.38 2.94; B 9.13 0.58 0.14; H 9.49 1.15 1.27; B 2.70 0.85 2.06; H 2.20 0.07 2.84; B 4.32 3.30 1.94; H 4.88 4.05 2.70; B 2.97 5.79 0.20; H 3.31 6.25 1.37; B 0.40 7.03 1.67; H 0.40 7.17 2.86; B 8.48 5.32 1.12; H 8.68 4.91 2.38; B 8.61 0.27 1.75; H 8.72 0.49 2.91; B -1.00 9.39 0.18; H -0.97 9.69 1.55; B 4.99 4.04 0.16; H 5.77 4.71 1.11; B 7.23 2.45 0.11; H 7.65 2.80 1.30; B 0.97 7.61 0.13; H 1.24 8.01 1.36; B 4.14 0.27 1.25; H 4.68 -0.44 2.24; B -1.61 8.58 1.61; H -1.53 8.43 2.92; B 7.57 6.74 1.56; H 7.67 6.77 2.89; B 6.80 1.82 1.66; H 6.86 1.98 2.84; B 7.59 8.11 2.75; H 7.08 8.46 3.77; B 5.53 6.97 1.33; H 5.14 6.54 2.39; B 3.19 9.10 1.31; H 3.04 8.10 1.98; B 4.95 8.74 1.73; H 4.91 8.73 2.94; B 4.22 1.62 2.46; H 4.81 1.32 3.47"}}], "denser_layers": "The search stopped at our limit of 24 copies a nm². The last rows may lie past any real saturation.", "unevenness": "In rev-vdW-DF2 these counts lie above patches of a thinner and a denser layer: 16 (0.30 eV a cell). Either the copies gather into islands, or the denser layer rebuilds the face, or the cell or the search missed a lower arrangement.", "whether_the_methods_agree_on_further_copies": {"margin_eV": 0.05, "on_each_member's_sign": {"agree": 9, "disagree": 0}, "on_each_pair's_order": {"agree": 35, "disagree": 1}}, "doubts": ["Some of these results are doubtful; see the notes after them."], "notes_on_the_results": {"doubts": ["With 25 in the cell, atoms of the slab move by up to 0.8 Å, which the listed structures don't show. So those energies include a lifting of atoms or a rebuilding of the face, which wasn't searched for itself. They can lie several eV a cell above the lowest, so no further copy's energy is listed between such a row and the next."]}, "run_times": ["a search for a fragment's layers with the learned potential PET-MAD (122 atoms): 5,812 s on 16 vCPUs (AMD EPYC).", "anneals by molecular dynamics, and relaxations with a learned potential, and not DFT, 10 runs (74 to 122 atoms): 55 to 114 s each on one shared H100.", "relaxations with a learned potential, and not DFT, 10 runs (74 to 122 atoms): 1 to 2 s each on one shared H100.", "rev-vdW-DF2 relaxation of a slab in our DFT code, 42 runs (72 to 122 atoms): 34 to 242 s each on 16 vCPUs (AMD EPYC, Intel Xeon).", "rev-vdW-DF2 single point on a slab in our DFT code, with a search for lower electronic states, 12 runs (72 to 122 atoms): 25 to 644 s each on 16 vCPUs (AMD EPYC).", "r²SCAN+rVV10 single point on a slab in our DFT code, with a search for lower electronic states, 11 runs (72 to 122 atoms): 118 to 342 s each on 16 vCPUs (AMD EPYC, Intel Xeon).", "optB88-vdW single point on a slab in our DFT code, with a search for lower electronic states, 11 runs (72 to 122 atoms): 38 to 103 s each on 16 vCPUs (AMD EPYC).", "RPBE single point on a slab in our DFT code, with a search for lower electronic states, 11 runs (72 to 122 atoms): 29 to 81 s each on 16 vCPUs (AMD EPYC).", "rev-vdW-DF2 force constants of an adsorbate by finite differences in our DFT code, 10 runs (74 to 122 atoms): 192 to 387 s each on 16 vCPUs (AMD EPYC, Intel Xeon)."]}